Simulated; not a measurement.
{"formula": "TeSeO4", "space_group": "Cc", "property": "point defect", "of": {"defect": "O vacancy", "site": ["O", "4a", 0.4988, 0.2544, 0.8238]}, "method": {"name": "DD-RSH-CAM supercell at one k-point, with the atoms held where r²SCAN left them after a search in PBEsol, and corrected for its size", "program": "VASP 6.6.1, with our DFT code for the band gap and the permittivities, and pydefect 0.10.1 for the correction", "known_error": "Seven anion vacancies' levels were 0.2 eV from measured ones on average."}, "notes": ["Only the nearest neighbours are listed, so longer bonds may be left out.", "The remaining notes are on the crystal's structure and ground state.", "The gap in r²SCAN is typically 20 to 30% too narrow, by our tests.", "With spin–orbit coupling a gap in r²SCAN is usually too narrow, so it needn't be nearer the real one than the gap without."], "caution": "Some of these results are doubtful; see the notes after them.", "values": {"host_band_gap_eV": 5.24, "stable_charges": [2, 1, 0, -1, -2], "transition_levels": [{"charges": "+2/+1", "above_valence_band_eV": 2.31, "below_conduction_band_eV": 2.94}, {"charges": "+1/0", "above_valence_band_eV": 2.47, "below_conduction_band_eV": 2.77}, {"charges": "0/-1", "above_valence_band_eV": 3.75, "below_conduction_band_eV": 1.5}, {"charges": "-1/-2", "above_valence_band_eV": 4.26, "below_conduction_band_eV": 0.98}]}, "structure": {"cell": {"a": 8.078, "b": 12.558, "c": 4.462, "beta": 123.4}, "sites": [["Te", "4a", 0, 0.1107, 0], ["Se", "4a", 0.0014, 0.3777, 0.2583], ["O", "4a", 0.1881, 0.3902, 0.1809], ["O", "4a", 0.3146, 0.1068, 0.3123], ["O", "4a", 0.498, 0.4528, 0.885], ["O", "4a", 0.4988, 0.2544, 0.8238]], "relaxed_in": "r²SCAN", "starting_structure": "a measured one from the Crystallography Open Database"}, "ground_state": {"method": "r²SCAN", "program": "our DFT code", "energy_above_hull_meV_per_atom": 0, "magnetic_order": "none"}, "notes_on_the_results": {"notes": ["Charges from +2 to −2 were calculated, in a supercell of 60 atoms whose images lie 9.8 Å apart. There, at one mean-value k-point, away from Γ, VASP relaxed eleven defect structures with PBEsol, and then, with r²SCAN, the best at each charge that the defect held. A relaxation stops, often at its first step in the second functional, once it is predicted to gain under 4 meV more in the first or 8 meV in the second, and that gain is counted. One that runs out of steps may have up to 50 meV left. The size correction (after Kumagai and Oba) uses a static permittivity taken as 7 to 165 by axis. In our DFT code's perturbation theory with r²SCAN a polar vibration is too near zero in frequency to fix the permittivity, and that vibration is taken as real and very soft. Of three sites it is on the one that is lowest at a charge of +2, by 0.08 and 0.34 eV in PBEsol. Its other charges were started only there, and on another site its levels may differ. Of the eight sites that O has, only three were calculated.", "VASP then ran DD-RSH-CAM on five of the defect's structures and on the perfect cell, with the atoms held. Those are the states that were stable in r²SCAN or might become so, and the hybrid hasn't tested any other charge. The valence-band top is the perfect cell's highest level, moved by r²SCAN's step from its k-point to the true top, and the gap of 5.2 eV is DD-RSH-CAM's by our DFT code. These values leave out spin–orbit coupling, which narrows the ground state's gap by 0.13 eV. DD-RSH-CAM's share of exact exchange falls from 100% at short range to 23% at long range, which is the inverse of the crystal's electronic permittivity, and is half way between at 0.4 Å.", "As the Fermi level rises through the gap, the defect's charge goes from +2 to +1, then 0, then −1, then −2. (+2/+1) lies 2.31 eV above the valence-band top and 2.94 eV below the conduction-band bottom. (+1/0) lies 2.47 eV above the valence-band top and 2.77 eV below the conduction-band bottom. (0/−1) lies 3.75 eV above the valence-band top and 1.50 eV below the conduction-band bottom. (−1/−2) lies 4.26 eV above the valence-band top and 0.98 eV below the conduction-band bottom.", "Counting from the valence-band top, the study from r²SCAN's energies, in HSE06's gap of 4.2 eV, has (+2/+1) at 1.56 eV; (+1/0) at 1.72 eV; (0/−1) at 2.86 eV; (−1/−2) at 3.59 eV. That puts (+2/+1) 2.63 eV, (+1/0) 2.47 eV, (0/−1) 1.33 eV and (−1/−2) 0.60 eV below HSE06's conduction-band bottom.", "At a charge of +2, one O atom nearby moves 1.0 Å towards the site, and then has 2 Se at 1.84 to 1.88 Å, while 3 other O atoms move 0.5 to 0.9 Å. At a charge of +1, with one unpaired electron and 53% of the atoms' spin on one Se, its nearest Se (at first 1.69 Å away) moves about 0.05 Å inwards. At a charge of 0, its nearest Se (at first 1.69 Å away) moves about 0.4 Å inwards. At a charge of −1, with one unpaired electron and 87% of the atoms' spin on one Se and one O, its nearest Se (at first 1.69 Å away) moves about 0.7 Å inwards. At a charge of −2, its nearest Se (at first 1.69 Å away) moves about 0.65 Å outwards.", "At a charge of +2, DD-RSH-CAM leaves a force of 2.5 eV/Å, net of any in the perfect cell, on an atom, so that state might gain up to some tenths of an eV by relaxing.", "The charge +1 is stable by only 0.08 eV, which is within this method's error, so it may not be stable at all. In the study in r²SCAN, the last electron at a charge of −2 is bound hardly more deeply, if at all, than one that traps itself in the perfect crystal, which gains 0.74 eV with its self-interaction avoided. So it may belong or pass to the host, and that charge may not be stable. In our tests on nine oxides of Zn, Cd or main-group metals, DD-RSH-CAM's gap was always wider than the measured one, by 0.7 eV on average. So this gap may be too wide, and levels may lie nearer one edge or both than is given.", "The remaining notes are on the crystal's structure and ground state.", "The crystal's structure is within 0.1 Å of space group Ima2.", "The crystal's relaxation began in space group P1 with 12 atoms in the primitive cell, and ended within 0.03 Å of the higher symmetry of space group Cc."]}, "run_times": {"this_property": ["Our DFT code, r²SCAN DFPT permittivity and Born charges with their ground state (12 atoms, 45 k-points, 256-point k-mesh for the density and further k-points of its own for the field's response): 44 s on 16 vCPUs (AMD EPYC).", "Our DFT code, RPA@r²SCAN dielectric matrix at one q-point with its ground state (12 atoms, 4 k-points, 788 empty bands, 150 eV screening cutoff): 26 s on 16 vCPUs (AMD EPYC).", "Our DFT code, DD-RSH-CAM single point (12 atoms, 45 k-points): 81 s on 16 vCPUs (AMD EPYC).", "Our DFT code, DD-RSH-CAM's screened stand-in single point with band energies (12 atoms, 45 k-points, bands at 6 k-points): 1.7 min on 16 vCPUs (AMD EPYC).", "Our DFT code, r²SCAN single point (12 atoms, 45 k-points): 9 s on 4 vCPUs (AMD EPYC).", "Our DFT code, r²SCAN single point (12 atoms, 210 k-points): 10 s on 16 vCPUs (AMD EPYC).", "Our DFT code, HSE06 single point with band energies (12 atoms, 45 k-points, bands at 6 k-points): 77 s on 16 vCPUs (AMD EPYC).", "Our DFT code, r²SCAN single point with band energies (12 atoms, 112 k-points, bands at 4 k-points): 23 s on 4 vCPUs (AMD EPYC).", "Our DFT code, r²SCAN DFPT Γ-point phonons, permittivity and Born charges with their ground state (12 atoms, 45 k-points, 256-point k-mesh for the density and further k-points of its own for the field's response): 62 s on 16 vCPUs (AMD EPYC).", "Our DFT code, r²SCAN DFPT Γ-point phonons with their ground state (12 atoms, 200 k-points): 77 s on 16 vCPUs (AMD EPYC).", "pydefect, finite-size charge corrections, 18 runs: 2 to 3 s each on 4 vCPUs, summing to 51 s.", "Its runs, timed or not, include those on the perfect crystal, and the semilocal search for the defect's structures."]}}